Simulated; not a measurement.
{"formula": "HfCu3Zn", "space_group": "P2_1/m", "property": "electric field gradients and quadrupole couplings", "method": {"name": "r²SCAN", "program": "dft", "known_error": "In our tests on 74 crystals, 83 quadrupole couplings of various elements lay typically 10% from the measured ones, and within 25% four times in five, though small ones can be far off."}, "notes": ["The gradients are for atoms at rest. Vzz is the tensor's principal value of largest size. A coupling is the size of eQVzz/h, for the isotope's tabulated quadrupole moment Q (Stone, IAEA, INDC(NDS)-0833, 2021). A site's number counts its element's sites in the structure's order.", "Spin–orbit coupling is left out, which can move the gradients at and beside Hf. In our tests it moved some heavy elements' by next to nothing, and Bi's in Bi₂Se₃ by over half."], "caution": "Some of these results are doubtful; see the notes after them.", "values": {"sites": {"Hf": {"Vzz_1e21_V_per_m2": 4.8, "asymmetry": 0.46, "isotope": "177Hf", "quadrupole_coupling_size_MHz": 392, "highest_NQR_line_MHz": 82.0}, "Cu1": {"Vzz_1e21_V_per_m2": -1.93, "asymmetry": 0.61, "Vzz_axis": "along b", "isotope": "63Cu", "quadrupole_coupling_size_MHz": 10.3, "highest_NQR_line_MHz": 5.43}, "Cu2": {"Vzz_1e21_V_per_m2": 3.26, "asymmetry": 0.19, "Vzz_axis": "at 66° to its shortest bond (to Cu)", "isotope": "63Cu", "quadrupole_coupling_size_MHz": 17.3, "highest_NQR_line_MHz": 8.73}, "Cu3": {"Vzz_1e21_V_per_m2": 3.23, "asymmetry": 0.27, "Vzz_axis": "at 66° to its shortest bond (to Cu)", "isotope": "63Cu", "quadrupole_coupling_size_MHz": 17.2, "highest_NQR_line_MHz": 8.68}, "Zn": {"Vzz_1e21_V_per_m2": 1.4, "asymmetry": 0.79, "isotope": "67Zn", "quadrupole_coupling_size_MHz": 4.12, "highest_NQR_line_MHz": 1.13}}}, "structure": {"cell": {"a": 5.388, "b": 4.113, "c": 6.682, "beta": 109.54}, "sites": [["Hf", "2e", 0.1846, 0.25, 0.1935], ["Cu", "2e", 0.1537, 0.25, 0.7856], ["Cu", "2e", 0.4881, 0.25, 0.6174], ["Cu", "2e", 0.6372, 0.25, 0.0203], ["Zn", "2e", 0.8096, 0.25, 0.4313]], "relaxed_in": "r²SCAN", "starting_structure": "a calculated one from the Alexandria database"}, "ground_state": {"method": "r²SCAN", "program": "dft", "energy_above_hull_meV_per_atom": 44, "magnetic_order": "none"}, "notes_on_the_results": {"notes": ["By Löwdin's projections, Cu1's d orbitals hold 9.71 electrons, and dxy + dx²−y² − (dxz + dyz)/2 − dz² is 0.00, with z along the axis of Vzz; Cu2's d orbitals hold 9.73 electrons, and dxy + dx²−y² − (dxz + dyz)/2 − dz² is +0.01, with z along the axis of Vzz; Cu3's d orbitals hold 9.71 electrons, and dxy + dx²−y² − (dxz + dyz)/2 − dz² is +0.01, with z along the axis of Vzz. These counts move charge from anions to cations, so they compare only between sites with like neighbours, and to about 0.03 electron. A positive imbalance makes Vzz more positive, but uneven p orbitals, which aren't counted, often outweigh it.", "At Hf and Zn, a coarser mesh of k-points may change the gradient by up to a quarter, or by 0.04 × 10²¹ V/m² where it is small."]}, "run_times": {"this_property": ["r²SCAN single point with electric field gradients, 2 runs (10 atoms): 36 s (1,386 k-points) and 77 s (2,688 k-points) on 16 vCPUs (AMD EPYC).", "r²SCAN single point (10 atoms, 630 k-points): 27 s on 16 vCPUs (AMD EPYC).", "Together these used 37 vCPU-minutes."]}}